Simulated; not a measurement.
{"formula": "RbMnP2Se7", "space_group": "P1", "property": "Bader charges", "method": {"name": "r²SCAN+rVV10, with Bader's analysis of the density", "program": "our DFT code", "known_error": "In our tests on over 100 crystals, our DFT code's and VASP's mean charges of an element differed by 0.01 e in the median, and by about 0.3 e at most, in perchlorates, where our DFT code's match a calculation with all the electrons."}, "notes": ["Sites are numbered by element in the order of the structure's list, and are given only where an element's atoms differ by 0.05 e or more.", "A Bader charge is not an oxidation state: in a salt it's usually smaller, and in an alloy it also counts how the atoms share the space.", "Our own script averages the atoms' charges, and gives any maximum of the density on a bond between two like atoms of a non-metal or metalloid to those atoms.", "Electrons between the atoms, as in an electride, count as an atom's unless the density has a maximum there.", "The remaining notes are on the crystal's structure and ground state.", "r²SCAN+rVV10 can give a metal moments that are too large, or that the real one lacks, and can choose the wrong order."], "caution": "The crystal's structure or ground state is in some doubt; see the notes after the results.", "values": {"mean_charges_e": {"Rb": 0.84, "Mn": 1.19, "P": 0.52, "Se": -0.44}, "charges_of_unlike_sites_e": {"Se1": -0.46, "Se2": -0.49, "Se3": -0.45, "Se4": -0.26, "Se5": -0.49, "Se6": -0.47, "Se7": -0.45}, "mean_basin_volumes_Å3": {"Rb": 28.4, "Mn": 11.6, "P": 14.9, "Se": 32.5}}, "structure": {"cell": {"a": 6.409, "b": 6.849, "c": 6.876, "alpha": 96.76, "beta": 93.34, "gamma": 95.14}, "sites": [["Rb", "1a", 0, 0, 0], ["Mn", "1a", 0.6212, 0.3906, 0.6448], ["P", "1a", 0.5188, 0.5357, 0.1019], ["P", "1a", 0.6741, 0.9326, 0.5001], ["Se", "1a", 0.3219, 0.5229, 0.8231], ["Se", "1a", 0.3685, 0.3626, 0.3097], ["Se", "1a", 0.4507, 0.0523, 0.7], ["Se", "1a", 0.5049, 0.868, 0.191], ["Se", "1a", 0.8289, 0.4731, 0.0145], ["Se", "1a", 0.8557, 0.6916, 0.559], ["Se", "1a", 0.8999, 0.1935, 0.4986]], "relaxed_in": "r²SCAN+rVV10", "starting_structure": "a calculated one from the Open Quantum Materials Database"}, "ground_state": {"method": "r²SCAN+rVV10", "program": "our DFT code", "energy_above_hull_meV_per_atom": 34, "magnetic_order": "ferromagnetic"}, "notes_on_the_results": {"notes": ["The remaining notes are on the crystal's structure and ground state.", "The crystal's relaxation began in space group C2 with 11 atoms in the primitive cell, and didn't keep that symmetry.", "The ground state's bands, in r²SCAN+rVV10, touch or overlap only slightly, and that functional can close a real gap."]}, "run_times": {"this_property": ["Our DFT code, r²SCAN+rVV10 single point with Bader charges (44 atoms, 96 k-points, spin-polarised): 21 min on 32 vCPUs (Intel Xeon)."]}}